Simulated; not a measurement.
{"formula": "Ta2N", "space_group": "P-31m", "property": "pair of antisites", "of": {"defect": "N and Ta on each other's sites", "ends_as": "another defect, in which an exchanged atom lies far from the site that it was given", "charge": 0}, "method": {"name": "r²SCAN supercell, relaxed in a fixed cell", "program": "dft", "known_error": "It wasn't checked against measurement; in seven tests a larger cell changed it by up to 0.34 eV, and may change it by more where the two atoms aren't neighbours or leave their sites."}, "notes": ["Two nearby atoms of unlike elements, from among N and Ta, were exchanged in a supercell of 72 atoms that repeats every 9.9 Å, and all atoms were relaxed in the fixed cell.", "An element's sites are numbered in the order in which the structure lists them.", "The values leave out spin–orbit coupling."], "caution": "Some of these results are doubtful; see the notes after them.", "values": {"energy_to_exchange_two_nearby_atoms_eV": 10.78}, "structure": {"cell": {"a": 5.292, "c": 4.928}, "sites": [["Ta", "6k", 0.3333, 0, 0.2466], ["N", "1a", 0, 0, 0], ["N", "2d", "1/3", "2/3", 0.5]], "relaxed_in": "r²SCAN", "starting_structure": "a calculated one from the Materials Project"}, "ground_state": {"method": "r²SCAN", "program": "dft", "energy_above_hull_meV_per_atom": 0, "magnetic_order": "none"}, "notes_on_the_results": {"notes": ["The cheapest pair that stays exchanged is N2–Ta (3.74 Å), whose exchange takes 10.78 eV.", "The exchanged Ta ends 1.1 Å and the exchanged N ends 2.1 Å from the site that it was given, so the energy is that of what the swap turns into, and not of a plain pair of antisites. The distances that shorten by 0.4 Å or more, to under 3.6 Å, are 2 Ta–Ta from 3.06 to 2.60 Å, 2 N–Ta from 3.03 to 2.06 Å, 2 Ta–Ta from 4.08 to 3.05 Å, 2 N–Ta from 3.03 to 2.17 Å, 1 N–Ta from 4.28 to 2.18 Å, 1 Ta–Ta from 4.08 to 3.17 Å and 8 more, which may include new bonds. Besides, 1 N and 3 Ta move by 0.6 to 2.1 Å.", "A learned potential (PET-OMat) gave DFT its first guesses, and found no other low minimum by pushing the atoms around this pair, leaving aside any in which it goes back. Also relaxed: N1–Ta (3.73 Å), 1.10 eV higher. N2–Ta (2.16 Å) and N1–Ta (2.14 Å) don't count, since on relaxing one of the two atoms goes back to its own site. Further pairs were relaxed only with that potential, which puts N1–Ta (4.11 Å) higher, though it can misrank them, but can't rule out N2–Ta (4.08 Å). The relaxation kept any symmetry that the pair has, which may be all that stops its atoms from going back."]}, "run_times": {"this_property": ["The learned potential PET-OMat, relaxations of a supercell with an antisite pair, 2 runs (72 atoms): 18 s (2 defect positions) and 83 s (4 defect positions) on 16 vCPUs (Intel Xeon).", "r²SCAN relaxation in a fixed cell, 5 runs (72 atoms, 3×3×3 k-mesh): from 4.8 min (4 steps) to 32 min (17 steps) on 16 vCPUs, summing to 1.7 h.", "r²SCAN single point, 9 runs (72 atoms): from 3.2 min (3×3×3 k-mesh, spin-polarised) to 21 min (150 k-points) on 16 vCPUs, summing to 82 min.", "r²SCAN single point, 2 runs (9 atoms): 5 s (6×6×6 k-mesh) and 18 s (1,200 k-points) on 4 vCPUs (Intel Xeon).", "Together these used 49 vCPU-hours.", "Its runs, timed or not, include those on the perfect crystal."]}}